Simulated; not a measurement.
{"formula": "Cu3TaTe4", "space_group": "P-43m", "property": "band gap's change with temperature", "method": {"name": "the non-adiabatic theory of Allen, Heine and Cardona, with r²SCAN's electrons and harmonic phonons from displaced atoms in a supercell, and a learned potential's thermal expansion", "program": "VASP 6.6.1, with our DFT code for the Born charges, the electronic permittivity and the expansion's effect on the gap; UPET 0.3.1 for the learned potentials; phonopy 4.13.0 to test the phonons; and our own scripts for the force constants, the longest polar waves, Fröhlich's estimate and the expansion", "known_error": "In our tests on tetrahedral group IV, III–V and II–VI semiconductors, 12 slopes near 300 K were typically 12% off measurement, mostly too gentle, and 15 zero-point shifts 40% off (most against the values in Miglio et al., arXiv:2011.12765), mostly too large in size, but other crystals may err far more: in LiH the method missed nearly all of the gap's measured fall from 0 to 300 K."}, "notes": ["Each shift, and each change of the cell, is from the static crystal, whose atoms are at rest. A band edge's shift is positive upward in energy. The edges' wave vectors are the ground state's, and a real or warm crystal may order its valleys otherwise. Excitons, spin–orbit coupling and the phonons' anharmonicity are left out.", "The thermal expansion is by the quasi-harmonic approximation to first order, in the learned potential PET-OMAD, on a structure that the potential relaxed and DFT didn't. Its strains are put on the cell that is given, and DFT gives their effect on the gap.", "Such potentials' expansions are typically 10 to 20% off measurement, and sometimes far more.", "The phonons were calculated in one supercell, of 64 atoms and with one wave vector for its electrons, and interpolated to a mesh of 12×12×12, with a correction for longer polar waves.", "With Te and Ta, spin–orbit coupling can change an edge and its shift.", "The vibrations are calculated without rVV10, in the cell that was relaxed with it.", "The real gap of some compounds of Cu widens with warming. If this is such a crystal, even the slope's sign may be wrong. After our tests, and with our DFT code, this method gave PbTe +0.03 meV/K in all and −0.08 at a fixed lattice, against a measured +0.3 to +0.5 (quoted in arXiv:1809.02643).", "Fröhlich's binding, αħω, is what the field of the polar phonons alone would give a carrier at its band edge, and is only for comparison. Its mass is the square of the mean of √m over directions and over the edge's bands, a polar phonon's energy from the edge.", "The gap at 300 K is the ground state's gap without spin–orbit coupling plus the shift, so it has that gap's error.", "The remaining notes are on the crystal's structure and ground state.", "r²SCAN+rVV10 puts Cu's and Ag's filled d levels too high, so such a compound's gap is typically 0.6 to 1.1 eV too narrow, and can close."], "structure": {"cell": {"a": 5.903}, "sites": [["Cu", "3c", 0, 0.5, 0.5], ["Ta", "1b", 0.5, 0.5, 0.5], ["Te", "4e", 0.2409, 0.2409, 0.2409]], "relaxed_in": "r²SCAN+rVV10", "starting_structure": "a calculated one from the Materials Project"}, "values": {"slope_at_300_K_meV_per_K": -0.19, "zero_point_shift_meV": -14, "shift_at_300_K_meV": -58, "change_from_0_to_300_K_meV": -44, "band_gap_at_300_K_in_r²SCAN+rVV10_eV": 1.2, "by_vibrations_at_a_fixed_lattice": {"slope_at_300_K_meV_per_K": -0.25, "zero_point_shift_meV": -21, "shift_at_300_K_meV": -81}, "by_thermal_expansion": {"slope_at_300_K_meV_per_K": 0.07, "zero_point_shift_meV": 7, "shift_at_300_K_meV": 23}, "valence_edge_at_a_fixed_lattice": {"at": "R", "slope_at_300_K_meV_per_K": 0.09, "zero_point_shift_meV": 8, "shift_at_300_K_meV": 29}, "conduction_edge_at_a_fixed_lattice": {"at": "X", "slope_at_300_K_meV_per_K": -0.16, "zero_point_shift_meV": -13, "shift_at_300_K_meV": -52}, "frohlich_coupling": {"hole": 0.079, "electron": 0.12}, "frohlich_binding_meV": {"hole": 1, "electron": 2}, "frohlich_mass_m_e": {"hole": 0.48, "electron": 1.0}, "mean_electronic_permittivity": 8.8, "mean_static_permittivity": 9.2, "mean_polar_phonon_meV": 18, "mean_phonon_meV": 16, "rms_displacement_along_one_axis_pm": {"Cu": {"0 K": 4.9, "300 K": 11.6}, "Te": {"0 K": 3.8, "300 K": 10.1}, "Ta": {"0 K": 3.1, "300 K": 8.4}}, "volume_change_in_a_learned_potential_percent": {"0 K": 0.44, "300 K": 1.45}}, "ground_state": {"method": "r²SCAN+rVV10", "program": "our DFT code", "energy_above_hull_meV_per_atom": 0, "band_gap_eV": 1.25, "band_gap_with_spin_orbit_eV": 1.16, "magnetic_order": "none"}, "notes_on_the_results": {"notes": ["A second learned potential, PET-MAD, gives its own expansion, likewise of a structure that it relaxed, which moves the gap by +6 meV at 0 K and +19 meV at 300 K, with a slope of +0.055 meV/K.", "Halving that mesh moves the shifts at 0 and 300 K by 2 and 1 meV, and the slope by 0.01 meV/K.", "In VASP's runs for the vibrations, the gap between the wave vectors of the ground state's edges is 1.27 eV before any shift."]}, "run_times": {"this_property": ["Our DFT code, r²SCAN single point (8 atoms, 5×5×5 k-mesh): 6 s on 4 vCPUs (AMD EPYC).", "Our DFT code, r²SCAN DFPT permittivity and Born charges with their ground state (8 atoms, 5×5×5 k-mesh, further k-points of its own for the field's response): 28 s on 4 vCPUs (AMD EPYC).", "The learned potential PET-OMAD, relaxation, and quasi-harmonic phonons in supercells (8-atom unit cell): 52 s on 4 vCPUs (AMD EPYC).", "Our DFT code, r²SCAN+rVV10 single point, 7 runs (8 atoms, 256 k-points): 9 to 14 s each on 4 vCPUs, summing to 86 s.", "Our DFT code, r²SCAN+rVV10 single point with band energies, 7 runs (8 atoms, 54 k-points, bands at 27 k-points): 11 to 15 s each on 4 vCPUs (AMD EPYC), summing to 93 s.", "The learned potential PET-MAD, relaxation, and quasi-harmonic phonons in supercells (8-atom unit cell): 92 s on 4 vCPUs (AMD EPYC)."]}}